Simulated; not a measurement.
{"formula": "CdSiAsP", "space_group": "Cc", "property": "electronic permittivity and Born charges", "method": {"name": "HSE06 perturbation theory, with the ions held, on the structure from r²SCAN", "program": "dft", "known_error": "In our tests of HSE06 on 19 crystals without moments, the electronic permittivity was typically 2% from the measured one, and at worst 35% too low."}, "notes": ["Those differ slightly, which adds to the error of any difference between the runs, and can by itself fail a check.", "The indices and the reflectance, at normal incidence, hold well below the gap and above the vibrations, and the polarisability is by Clausius and Mossotti's relation. A single permittivity is a mean over directions, and the single index and the reflectance follow from the mean electronic permittivity. The principal indices are listed lowest first, and the birefringence is their spread.", "Tensors have x along a and y in the plane of a and b, and a Born tensor is that of the atom at its site's listed position, with a row for each direction of the field.", "The structure's stability wasn't tested in HSE06.", "The remaining notes are on the crystal's structure and ground state.", "The gap in r²SCAN is typically 20 to 30% too narrow, by our tests."], "caution": "Some of these results are doubtful; see the notes after them.", "values": {"electronic_permittivity": 9.76, "refractive_index": 3.12, "principal_refractive_indices": [3.093, 3.138, 3.142], "birefringence": 0.049, "reflectance_below_the_gap": 0.265, "electronic_polarisability_Å3_per_formula_unit": 16.0, "electronic_permittivity_tensor": [[9.84, 0, 0.09], [0, 9.84, 0], [0.09, 0, 9.59]], "born_charges_e": [{"site": "Cd", "mean": 2.08, "tensor": [[2.27, -0.01, -0.01], [-0.01, 2.26, -0.06], [-0.01, -0.05, 1.72]]}, {"site": "Si", "mean": 2.13, "tensor": [[2.08, -0.16, -0.01], [0.15, 2.07, 0.06], [0.04, 0, 2.23]]}, {"site": "As", "mean": -1.9, "tensor": [[-2.0, 0.02, -0.19], [0.04, -1.98, 0.14], [-0.11, -0.02, -1.72]]}, {"site": "P", "mean": -2.31, "tensor": [[-2.35, -0.05, 0.2], [-0.05, -2.35, 0.24], [0.07, 0.19, -2.23]]}]}, "structure": {"cell": {"a": 8.217, "b": 8.213, "c": 6.694, "beta": 127.05}, "sites": [["Cd", "4a", 0, 0.1332, 0], ["Si", "4a", 0.0128, 0.38, 0.5], ["As", "4a", 0.1545, 0.1443, 0.7493], ["P", "4a", 0.1121, 0.3991, 0.251]], "relaxed_in": "r²SCAN", "starting_structure": "a calculated one from the Open Quantum Materials Database"}, "ground_state": {"method": "r²SCAN", "program": "dft", "energy_above_hull_meV_per_atom": 3, "magnetic_order": "none"}, "notes_on_the_results": {"notes": ["The field's first k-mesh was too coarse, so HSE06's response is from a finer one.", "Where the gap without exact exchange is narrow or closed, as it is here, HSE06's electronic permittivity can be far off."]}, "run_times": {"this_property": ["HSE06 single point (8 atoms, 48 k-points): 18 s on 16 vCPUs (AMD EPYC).", "HSE06 DFPT permittivity and Born charges with their ground state (8 atoms, 48 k-points): 19 min on 16 vCPUs (AMD EPYC).", "HSE06 DFPT permittivity and Born charges with their ground state (8 atoms, 180 k-points, 6×6×6 k-mesh for the field's response in a reduced basis, 10×10×10 k-mesh for the sum of the electric susceptibility, 2×2×2 k-mesh for the exact exchange in that response): 17 min on 32 vCPUs (AMD EPYC).", "r²SCAN DFPT permittivity and Born charges with their ground state (8 atoms, 48 k-points): 47 s on 16 vCPUs (AMD EPYC).", "r²SCAN DFPT permittivity and Born charges with their ground state (8 atoms, 128 k-points, further k-points of its own for the field's response): 58 s on 16 vCPUs (AMD EPYC).", "Together these used 15 vCPU-hours."]}}